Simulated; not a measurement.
{"what": "Modifying a surface, as before an etch: added Cl, on bare Pd(111)", "coverage": "1 Cl atom in the cell, which is 1.3 per nm², or 1/12 for each (1×1) cell of the unreconstructed face", "series": "The coverage changes, through 1, 3, 4, 6, 9 and 12 in the cell.", "method": "Plane-wave PAW DFT in our DFT code, with a smooth cutoff centred on 570 eV, a shifted 4×4 mesh, a dipole correction, and Gaussian smearing of 0.2 eV, extrapolated to zero. Slabs and gases were relaxed in r²SCAN+rVV10. RPBE and rev-vdW-DF2 are single points on the r²SCAN+rVV10 structures and lattice, and of those only rev-vdW-DF2 has dispersion. The cell keeps the untreated lattice, so a modified layer can be strained. Energies have no zero-point, thermal or spin–orbit terms, and none is a barrier. Each slab's energy had a search for lower electronic states, spin-polarised ones included. Each gas is the lowest of a few shapes, in each functional's own lowest spin, which needn't be the measured ground state.", "starting_surface": "Pd₆₀, over 78.6 Å². The slab was cut from the bulk crystal, with 5 atomic layers. The lowest 2 are held at the bulk's places.", "search": "Basin hopping with short anneals, on the learned potentials PET-MAD-XS and PET-MAD-S (1.6), which have no spin, tried 8,280 structures, with the added atoms on the surface, in its bonds and beneath it. The lowest structures with other added elements were also tried here, first on a learned potential. The surface's own atoms could move, but none was added or lost. A structure didn't count if a molecule had come off, if two like added atoms had bonded, if one lay among the held atoms, or if it stood over 6 Å above the starting top. DFT calculated 4 of them and relaxed 3, with PET-MAD-S choosing the optimiser's steps. The lowest in this cell needn't be the real surface's form, nor one that it can reach.", "known_errors": "This kind's check against measurements passed for structures, and missed for energies and levels. In r²SCAN+rVV10, 25 bond lengths of adatoms on metals, Si and Ge were off by a mean 1.3% (0.03 Å), and the commonest site was right in all 30 layers, though for I on Ni(100) the lowest structure was a rebuilt one, and not the measured overlayer. It overbound H, O, Cl and I on metals by a mean 12% of the bond to the free atom (0.41 eV in 14 cases, against a mark of 8%), and by 28% in the four with a halogen. On those 14, rev-vdW-DF2 erred by 12% and RPBE by 5%. They take the lowest calculated coverage, which can be below the measured one. In r²SCAN+rVV10, eight changes of a work function, ionisation energy or electron affinity were off by a mean 38% (0.51 eV, against a mark of 25%), and 11 of 12 measured signs were right. The largest error was 87% (2.6 eV), for O on diamond, where the search found a rebuilt layer that the real surface needn't have. Against nine measured enthalpies of reactions among main-group gases, the bare electronic energies were off by a mean 2% (0.16 eV) in r²SCAN+rVV10, 8% in RPBE, 5% in rev-vdW-DF2 and 2% in HSE06. Against four of tungsten's fluorides, which also lack spin–orbit coupling, r²SCAN+rVV10 overbound by a mean 7% (0.9 eV). Removal energies haven't been checked against measurements, and aren't etch rates. They can jump by several eV between coverages, with how well the hole heals. Of about 1,600 whose remaining atoms another calculation also reached, a fifth were over 10% lower with the rest in its lowest known form. RPBE's removal energies can be far below the others'. In one test each on Si, TiN and HfO₂, relaxing the slabs in RPBE at its own volume raised them by 1, 5 and 19% (up to 0.65 eV), which closed under a fifth of that difference. A second search, twice as hard and from another seed, ended over 0.05 eV a cell above or below the first in 3 of 78 plain overlayers, and in 33 of 76 rebuilt layers. Those 33 differed by a median 3% of the mean reaction energy (0.04 eV), and four by over 10%. On the same structures and one k-point, VASP differed from our DFT code by a mean 0.7% in both 173 reaction energies (0.01 eV) and 100 removal energies (0.03 eV).", "doubts": ["Some of these results are doubtful; see the notes after them."], "lowest_structure_in_r²SCAN+rVV10": "The added atoms lie on the surface, and break none of its back bonds.", "reaction_energies_eV (negative is downhill)": [{"reaction": "1/2 Cl₂(g) → Cl(surface)", "mean_from_the_starting_surface": {"r²SCAN+rVV10": -2.13, "RPBE": -1.31, "rev-vdW-DF2": -1.85}, "methods_on_its_sign": "they agree"}, {"reaction": "Cl(g) → Cl(surface)", "mean_from_the_starting_surface": {"r²SCAN+rVV10": -3.43, "RPBE": -2.6, "rev-vdW-DF2": -3.26}, "methods_on_its_sign": "they agree"}, {"reaction": "HCl(g) → Cl(surface) + 1/2 H₂(g)", "mean_from_the_starting_surface": {"r²SCAN+rVV10": -1.16, "RPBE": -0.4, "rev-vdW-DF2": -0.99}, "methods_on_its_sign": "they agree"}], "taking_off_an_atom": {"about": "The energy to take one atom of the surface into the gas, alone or with ligands from within 5 Å. PET-MAD-S ranked up to 12 unlike atoms that have enough within that reach, mostly with only their own and the nearest others, and DFT relaxed what the easiest of those left behind. That had no further search, so each value is an upper bound on its reaction's energy in this cell. A lone atom was taken from a modified site. Bonds and moves are net changes, since a like atom can drop into the hole. Only these products were tried.", "from_this_surface": [{"leaves_as": "Pd(g)", "its_unpaired_electrons_in_r²SCAN+rVV10": 0, "energy_eV": {"r²SCAN+rVV10": 5.37, "RPBE": 3.69, "rev-vdW-DF2": 4.86}, "methods_on_the_sign": "they agree", "bonds_cut": {"Pd–Pd": 9, "Pd–Cl": 1}, "atoms_tried": 1, "largest_move_of_the_rest_Å": 0.31, "doubts": ["Some of these results are doubtful; see the notes after them."], "notes_on_the_results": {"doubts": ["It's magnetic in r²SCAN+rVV10 (23.6 μB over all atoms) but hardly or not at all in RPBE, so that may be r²SCAN's known excess of magnetism.", "In r²SCAN+rVV10 the program warned of: unconfirmed state.", "In RPBE the program warned of: unconfirmed state.", "In rev-vdW-DF2 the program warned of: unconfirmed state."]}}], "from_the_starting_surface": [{"leaves_as": "Pd(g)", "its_unpaired_electrons_in_r²SCAN+rVV10": 0, "energy_eV": {"r²SCAN+rVV10": 5.48, "RPBE": 3.9, "rev-vdW-DF2": 4.99}, "methods_on_the_sign": "they agree", "bonds_cut": {"Pd–Pd": 9}, "atoms_tried": 1, "largest_move_of_the_rest_Å": 0.06, "doubts": ["Some of these results are doubtful; see the notes after them."], "notes_on_the_results": {"doubts": ["It's magnetic in r²SCAN+rVV10 (23.8 μB over all atoms) but hardly or not at all in RPBE, so that may be r²SCAN's known excess of magnetism.", "In r²SCAN+rVV10 the program warned of: unconfirmed state.", "In RPBE the program warned of: unconfirmed state.", "In rev-vdW-DF2 the program warned of: unconfirmed state."]}}]}, "the_modified_layer": {"about": "All in r²SCAN+rVV10, as means over each group. For the surface's own atoms, two numbers are the values before and after the modification. Bonds are judged by distance. A back bond joins two of the starting surface's atoms, other than H and terminal groups, and counts as broken once it's 25% longer or another atom has gone into it. ICOHP (more negative for a stronger covalent bond, and not a bond energy) and the bond order ICOBI come from our DFT code's own, still provisional projection, and compare only between bonds of the same elements. Bader's charges are left out where their basins are in doubt. Löwdin's depend on the projection, and show only trends.", "added_atoms": [{"atoms": "1 Cl, bonded to 3 Pd, in an fcc hollow", "height_over_those_Å": 1.8, "Bader_charge_e": -0.41, "Löwdin_charge_e": -0.28, "Cl–Pd": {"length_Å": 2.443, "ICOHP_eV": -1.62, "ICOBI": 0.24}}], "lowest_and_highest_added_atom_over_the_starting_top_Å": [1.82, 1.82], "mean_distance_to_the_nearest_like_added_atom_Å": {"Cl": 9.53}, "the_surface's_atoms": [{"atoms": "3 Pd, bonded to 1 Cl of the added atoms", "rise_Å": 0.02, "Bader_charge_e": [-0.04, 0.09], "change_of_Löwdin_charge_e": 0.12, "size_of_the_Hirshfeld_moment_μB": [0.35, 0.31], "back_bonds_an_atom": {"before": 9.0, "kept": 9.0}, "kept_back_bonds": {"to": "Pd", "length_Å": [2.754, 2.775], "ICOHP_eV": [-0.91, -0.83], "ICOBI": [0.171, 0.151]}}], "broken_back_bonds_in_the_cell": 0, "the_cell's_net_and_summed_absolute_moments_μB": {"before": [24.22, 24.2], "after": [24.05, 24.1]}}, "levels_eV": {"work_function_before_and_after": {"r²SCAN+rVV10": [5.26, 5.38], "RPBE": [5.03, 5.12], "rev-vdW-DF2": [5.5, 5.55]}, "its_change": {"r²SCAN+rVV10": 0.12, "RPBE": 0.1, "rev-vdW-DF2": 0.05}}, "other_structures": {"others_that_r²SCAN+rVV10_relaxed_to_within_0.01_to_0.2_eV_a_cell": 1, "some_with_other_sites_or_bonds (which needn't be the next lowest)": [{"r²SCAN+rVV10_energy_above_this_one_eV_a_cell": 0.12, "added_atoms": "1 Cl bonded to 3 Pd, in an hcp hollow. Broken bonds of the surface's own: 0."}, {"r²SCAN+rVV10_energy_above_this_one_eV_a_cell": 0.4, "added_atoms": "1 Cl bonded to 3 Pd. Broken bonds of the surface's own: 12. New ones: 12."}]}, "structure": {"about": "Relaxed in r²SCAN+rVV10, in Cartesian Å, and without its 36 deepest atoms.", "cell": [[9.529, 0.0, 0.0], [-4.765, 8.253, 0.0], [0.0, 0.0, 28.0]], "added": ["Cl 2.38 6.88 12.80"], "others": ["Pd 1.56 5.45 11.00", "Pd 4.03 6.88 11.00", "Pd 6.32 0.06 11.00", "Pd -3.16 5.50 10.98", "Pd 1.61 0.01 10.98", "Pd -0.81 4.11 10.98", "Pd 1.59 2.73 10.98", "Pd 3.95 1.39 10.98", "Pd 6.35 2.77 10.98", "Pd -0.79 1.39 10.97", "Pd -0.81 6.88 10.97", "Pd 3.98 4.11 10.97", "Pd 0.80 4.14 8.75", "Pd 5.54 6.88 8.75", "Pd 5.57 1.36 8.75", "Pd 0.80 6.88 8.72", "Pd 3.18 5.50 8.72", "Pd 3.18 8.25 8.72", "Pd 0.80 1.38 8.72", "Pd -1.58 2.76 8.72", "Pd -1.59 5.50 8.72", "Pd -1.59 8.25 8.72", "Pd 3.18 2.75 8.72", "Pd 5.56 4.12 8.72"]}, "notes_on_the_results": {"doubts": ["It's magnetic in r²SCAN+rVV10 (24.1 μB over all atoms) but hardly or not at all in RPBE, so that may be r²SCAN's known excess of magnetism.", "In r²SCAN+rVV10 the program warned of: unconfirmed state.", "In RPBE the program warned of: unconfirmed state.", "In rev-vdW-DF2 the program warned of: unconfirmed state.", "Of the starting surface: It's magnetic in r²SCAN+rVV10 (24.2 μB over all atoms) but hardly or not at all in RPBE, so that may be r²SCAN's known excess of magnetism."]}, "run_times": ["r²SCAN+rVV10 relaxation of the starting surface in our DFT code, with other functionals' single points (60 atoms): 1,795 s on 16 vCPUs (AMD EPYC).", "r²SCAN+rVV10 relaxations of a gas in our DFT code, with other functionals' single points, 5 runs (1 to 2 atoms): 29 to 291 s each on 8 vCPUs (AMD EPYC).", "relaxations with the treatment undone, on the learned potential PET-MAD-S (1.6): 26 s on 32 vCPUs (Intel Xeon 6975P-C).", "r²SCAN+rVV10 relaxations of the surfaces that products leave behind, in our DFT code, with other functionals' single points, 2 runs (59 to 60 atoms): 929 to 1,076 s each on 32 vCPUs (AMD EPYC).", "basin hopping on the learned potentials PET-MAD-XS and PET-MAD-S (1.6), 2 runs (61 atoms): 581 to 641 s each on 16 vCPUs (AMD EPYC, Intel Xeon).", "r²SCAN+rVV10 relaxations of a coverage's candidates in our DFT code, with other functionals' single points (61 atoms): 2,573 s on 32 vCPUs (AMD EPYC).", "relaxations with a learned potential, and not DFT, 3 runs (61 atoms): 1 s each on one shared H100."]}